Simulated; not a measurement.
{"material": "amorphous SiO₂/largely crystalline HfO₂ with an oxide layer of 75% Gd and 25% Ge", "family": "dipole layers between amorphous silica and largely crystalline hafnia", "design": {"dopant": "Ge", "codopant": "Gd", "share": 75}, "added_cations_1e14_per_cm2": {"Gd": 5.44, "Ge": 1.81}, "method": "Learned potentials made this structure. NEP89 quenched the two films, and PET-MAD relaxed them, and then, with every mass set to 25 u, melted the middle of the stack at 5000 K, held it at 3200 K for 4.5 ps, cooled it to 1400 K in 9 ps and then to 100 K, and relaxed it. r²SCAN in VASP at 420 eV (PAW, Γ point, dipole correction) then relaxed it for up to 12 steps, towards 0.12 eV/Å. Atoms tagged 0 stayed where the potentials put them, and those tagged 2 moved as one body. A threshold shift is the vacuum step of a blank, which is the same stack with a layer of HfO₂, less this stack's. The learned potential is poor for open 4f shells, so it melted Y in place of Gd, and only the DFT relaxation tells the two apart. There Gd is trivalent, with its 4f electrons held in the core, so their levels are left out of the gap. Our DFT code has no PAW file of Eu, Gd or Yb with 4f in the core, so VASP calculated these cells. The undoped ones are our DFT code's.", "check_against_measurements": "This method missed its check: for six elements, differences between mean shifts were 0.32 V off, where 0.25 was allowed and predicting no change gives 0.44. That supports a large change's direction, and not its size. The other quantities are unchecked. Measured with Gd alone, in other stacks: about −0.35 V from a cap of unknown dose, though +0.11 V without the gate's silicon overlayer (Caraveo-Frescas et al., Applied Physics Letters, 2012). No measured shift was compared for Ge.", "limits": "There is no silicon channel, gate metal or fixed charge, and the layer was put at the interface by hand. The potentials have no explicit long-range electrostatics. PET-MAD's energies favour large dipoles more than r²SCAN's do, so it probably exaggerates differences between layers. The slab's free faces can set its gap. The melt's height is fixed by an assumed volume for each oxide, which the added thickness mostly repeats.", "note": "This is one small glass. Its step scatters from glass to glass by 0.6 to 1.2 V, depending on the layer, so only the mean of many is a prediction. A state's shares are of its weight inside VASP's PAW spheres, and another division would give other shares.", "zero_of_the_shifts": "The blank only adds HfO₂ to HfO₂, which should shift nothing, yet its vacuum step lies 0.26 ± 0.05 V from that of the stack with no layer, for an unknown cause. So the zero of these shifts is unsure by about that much, and those from the blank were mostly more negative than the measured ones.", "threshold_shift_of_all_cells_V": {"mean": -0.382, "standard_error": 0.074, "cells": 127, "mean_from_the_stack_with_no_layer": -0.122}, "r2SCAN": {"vacuum_step_hafnia_less_silica_eV": -0.059, "slab_gap_eV": 3.656, "highest_filled_state_shares": {"Si": 0.0, "O": 0.95, "Hf": 0.05, "Gd": 0.0, "Ge": 0.0}, "lowest_empty_state_shares": {"Si": 0.3, "O": 0.62, "Hf": 0.0, "Gd": 0.07, "Ge": 0.01}, "threshold_shift_V": -1.415, "largest_force_left_eV_per_angstrom": 0.257, "dopants": {"Gd": {"effective_coordination_number": 5.39, "oxygen_bond_angstrom": 2.305, "share_of_its_oxygens_on_Si": 0.39, "share_of_its_oxygens_on_Hf": 0.43}, "Ge": {"effective_coordination_number": 3.97, "oxygen_bond_angstrom": 1.761, "share_of_its_oxygens_on_Si": 0.25, "share_of_its_oxygens_on_Hf": 0.25}}, "Si_O_Si_bridges": 43, "oxygens_on_one_Si": 9, "O_O_bonds": 0}, "structure_from_the_learned_potentials": {"cell_angstrom": [10.5, 10.5, 29.0], "elements": "Si Si O O O O O Si O O Si O O O Si O O O Si O O Si Si O O O O Si O O O O Si O Si O Si O Si O O O O O Si O Si Si Si O O Si Si O O O O O O Si O O O O O Si O Si Si O Si O O O O Hf O Hf Hf Hf O O O O O O Hf Hf Hf O O O Hf Hf Hf O O O O O Hf O O O O Hf Hf O O Hf O Hf O O O Hf Hf O O O Hf Hf O O Hf O Hf Hf O Hf O Hf O O O O O O O O O O O O O O O O Gd O O Gd O Ge Gd Gd O O Ge O O O Gd Gd O", "tags": "000111010100000011001001000110110001111011011111100000000101101100010110222122122112112112122112112122221111222212121212121111222122111111112222111111111111111111111", "positions_angstrom": [[7.484, 8.54, 6.061], [7.099, 0.85, 6.05], [1.597, 6.34, 5.719], [3.869, 7.793, 11.602], [5.372, 4.48, 12.16], [9.328, 8.524, 11.25], [4.735, 9.194, 8.728], [1.979, 9.102, 13.591], [6.748, 2.186, 5.184], [0.122, 0.485, 10.868], [2.865, 2.581, 6.186], [6.34, 3.605, 7.294], [8.898, 7.745, 6.108], [1.711, 3.65, 5.75], [1.023, 4.974, 6.361], [5.766, 0.5, 6.95], [3.225, 5.219, 13.624], [8.83, 4.999, 12.47], [5.43, 6.338, 5.825], [4.28, 2.982, 5.546], [6.082, 2.266, 11.03], [6.027, 9.98, 8.2], [9.657, 0.68, 7.88], [9.956, 2.905, 11.21], [5.428, 6.012, 7.44], [2.886, 7.628, 7.676], [1.308, 4.886, 7.963], [4.57, 4.211, 13.59], [1.751, 6.566, 10.108], [9.919, 5.189, 6.169], [6.6, 0.255, 9.497], [0.867, 5.096, 12.038], [6.574, 5.019, 8.077], [10.076, 2.051, 8.674], [5.82, 3.424, 5.753], [1.806, 2.368, 10.083], [5.529, 0.786, 10.621], [5.449, 10.092, 11.724], [2.352, 7.779, 11.029], [6.456, 7.503, 5.395], [4.089, 1.082, 9.883], [10.004, 5.188, 9.961], [7.07, 8.876, 7.609], [1.335, 8.243, 12.241], [5.525, 3.785, 10.712], [6.45, 4.67, 9.673], [9.948, 4.5, 11.44], [4.589, 8.972, 12.595], [9.801, 9.708, 10.406], [3.097, 2.569, 7.786], [2.08, 8.963, 5.59], [1.762, 10.338, 6.42], [2.645, 7.499, 6.071], [8.332, 1.097, 7.07], [2.472, 10.2, 7.864], [7.482, 9.965, 5.25], [10.321, 6.966, 8.12], [2.312, 8.993, 9.964], [4.007, 6.961, 5.382], [0.66, 5.917, 9.071], [3.304, 9.924, 13.052], [2.395, 1.121, 5.666], [9.399, 9.911, 8.885], [4.075, 3.669, 9.975], [0.201, 0.15, 6.75], [9.241, 6.435, 6.998], [7.943, 5.784, 7.69], [0.263, 1.988, 10.176], [3.154, 8.936, 8.598], [1.123, 10.274, 14.207], [3.267, 2.401, 9.38], [5.884, 4.93, 5.097], [5.658, 4.224, 21.886], [5.66, 7.725, 21.88], [8.185, 0.731, 22.08], [0.32, 7.722, 19.743], [8.182, 7.729, 22.077], [4.401, 0.725, 23.464], [5.689, 0.628, 19.756], [9.651, 4.227, 23.476], [2.931, 7.722, 22.071], [7.217, 7.741, 18.42], [1.618, 5.935, 20.233], [0.41, 0.738, 21.882], [4.045, 1.067, 18.692], [9.59, 6.008, 20.014], [4.402, 4.223, 23.469], [8.355, 2.58, 17.866], [2.846, 9.719, 18.535], [5.691, 2.477, 23.843], [2.425, 5.973, 16.509], [0.407, 4.225, 21.892], [9.651, 7.728, 23.464], [8.295, 6.011, 18.432], [0.19, 4.26, 19.811], [3.252, 2.471, 23.898], [9.577, 9.428, 19.717], [1.576, 2.522, 20.22], [0.443, 9.48, 23.826], [9.406, 0.766, 17.924], [1.819, 9.476, 22.359], [0.409, 7.724, 21.882], [2.935, 0.728, 22.073], [3.252, 9.473, 23.884], [7.762, 9.17, 16.301], [0.08, 0.735, 19.715], [5.69, 4.323, 19.758], [6.936, 5.941, 20.186], [8.501, 5.983, 23.897], [9.654, 0.729, 23.467], [5.662, 0.735, 21.884], [1.815, 2.475, 22.372], [4.108, 3.95, 18.57], [5.691, 9.476, 23.831], [2.817, 9.378, 16.624], [7.067, 5.977, 22.369], [2.662, 2.494, 18.409], [8.183, 4.228, 22.089], [0.37, 5.609, 14.611], [3.253, 5.978, 23.895], [5.588, 7.605, 19.605], [7.07, 9.48, 22.368], [9.477, 2.535, 19.734], [7.066, 4.217, 18.255], [8.11, 9.656, 18.252], [6.434, 2.479, 20.269], [4.4, 7.722, 23.459], [1.815, 5.972, 22.371], [8.504, 9.478, 23.895], [3.009, 5.888, 18.539], [0.442, 5.98, 23.843], [7.067, 2.479, 22.374], [1.551, 9.529, 20.258], [1.967, 7.767, 18.508], [4.619, 7.016, 17.753], [9.617, 4.357, 17.999], [4.404, 6.002, 20.068], [9.883, 7.476, 17.89], [6.934, 9.555, 20.166], [1.566, 4.289, 18.309], [8.503, 2.478, 23.903], [5.691, 5.976, 23.836], [0.443, 2.475, 23.846], [2.932, 4.224, 22.086], [9.953, 8.125, 14.936], [5.173, 8.244, 13.867], [4.485, 9.291, 19.635], [2.187, 2.514, 16.486], [0.572, 4.073, 16.297], [2.378, 7.83, 14.481], [8.105, 6.164, 16.327], [4.232, 6.94, 15.44], [8.716, 3.188, 15.959], [1.536, 4.718, 13.613], [7.734, 4.791, 14.635], [9.79, 7.103, 12.997], [4.141, 2.696, 13.809], [1.498, 0.736, 18.334], [8.327, 7.76, 15.517], [1.211, 3.103, 14.125], [5.519, 4.934, 14.715], [7.85, 6.996, 13.974], [1.154, 7.853, 16.353], [2.544, 1.432, 14.65], [6.921, 0.86, 18.171]]}, "structure_after_r2SCAN": {"cell_angstrom": [10.5, 10.5, 29.0], "elements": "Si Si O O O O O Si O O Si O O O Si O O O Si O O Si Si O O O O Si O O O O Si O Si O Si O Si O O O O O Si O Si Si Si O O Si Si O O O O O O Si O O O O O Si O Si Si O Si O O O O Hf O Hf Hf Hf O O O O O O Hf Hf Hf O O O Hf Hf Hf O O O O O Hf O O O O Hf Hf O O Hf O Hf O O O Hf Hf O O O Hf Hf O O Hf O Hf Hf O Hf O Hf O O O O O O O O O O O O O O O O Gd O O Gd O Ge Gd Gd O O Ge O O O Gd Gd O", "tags": "000111010100000011001001000110110001111011011111100000000101101100010110222122122112112112122112112122221111222212121212121111222122111111112222111111111111111111111", "positions_angstrom": [[7.484, 8.54, 6.061], [7.099, 0.85, 6.05], [1.597, 6.34, 5.719], [3.922, 7.793, 11.534], [5.348, 4.475, 12.178], [9.36, 8.514, 11.217], [4.735, 9.194, 8.728], [2.042, 9.192, 13.507], [6.748, 2.186, 5.184], [0.102, 0.495, 10.849], [2.865, 2.581, 6.186], [6.34, 3.605, 7.294], [8.898, 7.745, 6.108], [1.711, 3.65, 5.75], [1.023, 4.974, 6.361], [5.766, 0.5, 6.95], [3.188, 5.21, 13.594], [8.816, 5.036, 12.468], [5.43, 6.338, 5.825], [4.28, 2.982, 5.546], [6.099, 2.295, 11.011], [6.027, 9.98, 8.2], [9.657, 0.68, 7.88], [9.905, 2.911, 11.185], [5.428, 6.012, 7.44], [2.886, 7.628, 7.676], [1.308, 4.886, 7.963], [4.537, 4.217, 13.615], [1.756, 6.555, 10.106], [9.919, 5.189, 6.169], [6.615, 0.288, 9.463], [0.878, 5.012, 12.003], [6.574, 5.019, 8.077], [10.076, 2.051, 8.674], [5.82, 3.424, 5.753], [1.801, 2.374, 10.082], [5.553, 0.816, 10.6], [5.519, 10.1, 11.669], [2.385, 7.76, 11.019], [6.456, 7.503, 5.395], [4.105, 1.099, 9.868], [9.988, 5.204, 9.961], [7.07, 8.876, 7.609], [1.395, 8.225, 12.247], [5.516, 3.807, 10.721], [6.436, 4.689, 9.672], [9.923, 4.504, 11.439], [4.638, 8.988, 12.525], [9.797, 9.715, 10.387], [3.097, 2.569, 7.786], [2.08, 8.963, 5.59], [1.762, 10.338, 6.42], [2.645, 7.499, 6.071], [8.332, 1.097, 7.07], [2.472, 10.2, 7.864], [7.482, 9.965, 5.25], [10.321, 6.966, 8.12], [2.304, 8.978, 9.954], [4.007, 6.961, 5.382], [0.656, 5.914, 9.079], [3.348, 9.95, 12.898], [2.395, 1.121, 5.666], [9.399, 9.909, 8.868], [4.069, 3.684, 9.975], [0.201, 0.15, 6.75], [9.241, 6.435, 6.998], [7.943, 5.784, 7.69], [0.254, 2.003, 10.18], [3.154, 8.936, 8.598], [1.148, 10.331, 14.127], [3.263, 2.412, 9.384], [5.884, 4.93, 5.097], [5.624, 4.613, 21.858], [5.626, 8.113, 21.851], [8.151, 1.119, 22.052], [0.309, 8.085, 19.711], [8.148, 8.118, 22.049], [4.367, 1.113, 23.435], [5.667, 0.998, 19.745], [9.617, 4.615, 23.447], [2.897, 8.11, 22.042], [7.216, 8.111, 18.41], [1.59, 6.336, 20.201], [0.376, 1.126, 21.854], [3.987, 1.479, 18.78], [9.564, 6.399, 20.023], [4.368, 4.611, 23.44], [8.268, 2.931, 17.984], [2.801, 10.162, 18.555], [5.657, 2.865, 23.815], [2.403, 6.339, 16.544], [0.373, 4.613, 21.864], [9.617, 8.116, 23.436], [8.27, 6.37, 18.444], [0.15, 4.645, 19.819], [3.218, 2.859, 23.87], [9.557, 9.769, 19.651], [1.534, 2.935, 20.236], [0.409, 9.868, 23.798], [9.345, 1.15, 17.959], [1.785, 9.864, 22.331], [0.375, 8.112, 21.853], [2.901, 1.116, 22.044], [3.218, 9.861, 23.856], [7.866, 9.461, 16.263], [0.02, 1.1, 19.732], [5.655, 4.715, 19.75], [6.902, 6.32, 20.166], [8.467, 6.371, 23.868], [9.62, 1.117, 23.438], [5.628, 1.123, 21.856], [1.781, 2.863, 22.344], [4.056, 4.352, 18.6], [5.657, 9.864, 23.802], [2.708, 10.071, 16.586], [7.033, 6.366, 22.34], [2.624, 2.907, 18.462], [8.149, 4.616, 22.061], [0.392, 5.676, 14.536], [3.219, 6.366, 23.866], [5.572, 7.984, 19.577], [7.036, 9.868, 22.339], [9.441, 2.901, 19.767], [7.0, 4.608, 18.246], [8.081, 10.012, 18.217], [6.451, 2.859, 20.212], [4.366, 8.11, 23.43], [1.781, 6.36, 22.343], [8.47, 9.866, 23.867], [2.976, 6.266, 18.542], [0.408, 6.368, 23.814], [7.033, 2.867, 22.346], [1.519, 9.922, 20.236], [1.992, 8.198, 18.48], [4.627, 7.34, 17.721], [9.541, 4.706, 18.061], [4.378, 6.409, 20.054], [9.904, 7.77, 17.873], [6.908, 9.933, 20.145], [1.511, 4.67, 18.316], [8.469, 2.866, 23.874], [5.657, 6.364, 23.807], [0.409, 2.863, 23.817], [2.898, 4.612, 22.058], [9.972, 8.23, 14.896], [5.234, 8.277, 13.797], [4.484, 9.67, 19.533], [2.187, 2.871, 16.546], [0.472, 4.305, 16.315], [2.495, 8.028, 14.511], [8.042, 6.429, 16.343], [4.288, 6.991, 15.432], [8.687, 3.459, 16.064], [1.511, 4.66, 13.6], [7.694, 4.936, 14.664], [9.815, 7.136, 12.988], [4.125, 2.709, 13.882], [1.44, 1.17, 18.383], [8.326, 7.991, 15.487], [1.157, 3.08, 14.17], [5.469, 4.996, 14.721], [7.844, 7.15, 13.965], [1.198, 8.309, 16.324], [2.554, 1.447, 14.925], [6.86, 1.196, 18.138]]}, "run_times": ["melt and quench of 2 cells with the learned potential PET-MAD, 64 runs (165 atoms): 3,140 to 6,475 s each on 4 vCPUs (AMD EPYC, Intel Xeon).", "r²SCAN relaxation in VASP, 128 runs (165 atoms): 1,196 to 7,557 s each on 16 vCPUs (AMD EPYC, Intel Xeon).", "HSE06 single point in VASP, 4 runs (165 atoms): 1,632 to 2,377 s each on 16 vCPUs (AMD EPYC)."]}